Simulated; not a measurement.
{"formula": "La3NiZn2", "space_group": "Pnma", "property": "plasma frequency and Fermi velocity", "method": {"name": "r²SCAN", "program": "The DFT code and BoltzTraP2 26.3.1", "known_error": "In our tests on 28 metals, its plasma frequencies missed the measured ones by 13% in the median and were mostly too high, most of all in the magnets Fe and FeSn, at 1.7 and 2.6 times the measured."}, "notes": ["BoltzTraP2 interpolated the bands from 2960 irreducible k-points. The sums over the Fermi surface are at 300 K, without spin–orbit coupling. The plasma frequency is Drude's, unscreened. All electrons are taken to have one mean free path λ, which isn't calculated. Correlations that make electrons heavier are left out."], "structure": {"cell": {"a": 12.728, "b": 4.776, "c": 9.995}, "sites": [["La", "4c", 0.0555, 0.25, 0.0992], ["La", "4c", 0.2477, 0.25, 0.7738], ["La", "4c", 0.3946, 0.25, 0.0671], ["Ni", "4c", 0.1124, 0.25, 0.3618], ["Zn", "4c", 0.2926, 0.25, 0.4664], ["Zn", "4c", 0.4908, 0.25, 0.7856]], "relaxed_in": "r²SCAN", "starting_structure": "a calculated one from the Alexandria database"}, "values": {"plasma_frequency_eV": 2.11, "rms_fermi_velocity_1e5_m_per_s": 2.29, "resistivity_times_mean_free_path_1e-16_ohm_m2": 27.4, "lowest_plasma_frequency_eV": 2.01, "highest_plasma_frequency_eV": 2.25, "resistivity_times_mean_free_path_along_best_axis_1e-16_ohm_m2": 24.8, "resistivity_times_mean_free_path_along_worst_axis_1e-16_ohm_m2": 30.1}, "ground_state": {"method": "r²SCAN", "program": "dft", "energy_above_hull_meV_per_atom": 13, "magnetic_order": "none"}, "notes_on_the_results": {"notes": ["The plasma frequency is 2.25 eV along b, 2.05 along c and 2.01 along a, with a root mean square of 2.11. On their own k-mesh, these sums have 0.82 states per eV and atom at the Fermi level.", "The resistivity times λ is 24.8 × 10⁻¹⁶ Ω m² along b, 27.8 along c and 30.1 along a, with a harmonic mean of 27.4."]}, "run_times": {"this_property": ["r²SCAN single point with band energies, 15 runs (24 atoms, 72 k-points): from 26 s (bands at 75 k-points) to 6.1 min (bands at 740 k-points) on 16 vCPUs, summing to 45 min.", "BoltzTraP2, band interpolation and Boltzmann transport, 6 runs (24 atoms, 14 bands): from 2 s (30 irreducible k-points) to 50 s (2,960 irreducible k-points) on 4 vCPUs, summing to 65 s.", "Together these used 12 vCPU-hours."]}}